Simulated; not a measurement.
{"reaction": "CoCp(CO)2 + NH3 → Co(NH2)(CO)2 + CpH", "what": "Exchange of Cp in dicarbonyl(cyclopentadienyl)cobalt with NH3, in the gas", "ligands": {"Cp": "cyclopentadienyl", "CO": "carbonyl", "NH2": "amido"}, "about": "Each species is calculated as one uncharged molecule in vacuum, in its lowest form found, whatever its form in a real solid, liquid or vapour. Molecules are chosen to fill series, and some have never been made.", "series": ["Exchange of Cp in MCp(CO)2 with NH3, in the gas", "Exchange of X in Co(CO)2X with NH3, in the gas", "Exchange of Cp in CoCp(CO)2 with a co-reactant, in the gas"], "method": {"program": "The DFT code, in Gaussian basis sets, with all electrons and scalar relativity (X2C).", "structures": "Shapes, conformers and spins were searched with the learned potential OrbMol-v2. The lowest few of each spin were then relaxed in PBE0-D3(BJ), which also gave the harmonic vibrations. That used x2c-TZVPPall on C and H, and the energies' basis on other atoms.", "energies": "Single points on those structures, each with a search for lower electronic states, in x2c-TZVPPall (quadruple zeta from K on) with added diffuse functions, and with no counterpoise correction. Open shells are unrestricted, and so is a singlet where that lowers it. Each species has the spin that is lowest in ωB97M-V, which is the main method. ωB97M(2) is a double hybrid. Its second-order term can fail badly for a partly filled d shell, above all in the first row.", "CCSD(T)": "On restricted Hartree–Fock orbitals, in x2c-TZVPPall, plus MP2's change on going to x2c-QZVPPall with added diffuse functions. Hf to Hg instead have cc-pwCVTZ-PP and cc-pwCVQZ-PP, with core potentials. The valence is correlated, with any shells just under it, and the rest is frozen. It isn't extrapolated to a complete basis.", "thermal_terms": "An ideal gas at 1 bar, of rigid rotors with PBE0-D3(BJ)'s unscaled harmonic vibrations. The entropy of modes under about 100 cm⁻¹ is damped by Grimme's formula. Only one conformer counts, so entropies and free energies of floppy molecules are rough. All the methods share these terms, and the spin–orbit shift.", "charges_and_bond_orders": "Intrinsic charges and spin populations come from the DFT code's own form of intrinsic atomic orbitals, and bond orders are Wiberg–Mayer indices in similar orbitals.", "spin_orbit_coupling": "Only degenerate radicals' first-order lowering is counted, from their PBE0 orbitals, or for a free atom from the DFT code's built-in PBE atom."}, "check_against_measurements": "This reaction counts as unchecked, as the check had too few cases like it. On 30 measured exchange enthalpies (nearly all the mean, per ligand, of replacing all of a centre's halides, methyls or hydrides with HF or water), ωB97M-V is off by a mean of 5 kJ/mol (11%), and passes the marks that were set beforehand.", "check_of_the_search": "Of 139 random reactions that were searched again, with 2.5 times the effort and other random starts, 0 of 263 species and 2 of 32 saddles came out over 4 kJ/mol lower. The largest fall in a barrier was 41 kJ/mol (13%). The reaction enthalpies moved by a mean of 0.1 kJ/mol (0.04%). That leaves out 1 whose repeat hadn't ended.", "doubts": ["Some of these results are doubtful; see the notes after them."], "products_less_reactants": {"enthalpy_at_298_K_kJ_per_mol": {"ωB97M-V": 171.6, "PBE0-D3(BJ)": 176.1, "r²SCAN-D4": 210.8, "ωB97M(2)": 363.2, "CCSD(T)": 243.9}, "agreement": "The 5 values agree on its sign. They span 192 kJ/mol, or 112% of ωB97M-V's.", "its_parts_kJ_per_mol": {"ωB97M-V electronic energy": 181.8, "spin–orbit shift": 0.0, "PBE0-D3(BJ) zero-point energy": -11.7, "heating to 298 K": 1.5}, "PBE0-D3(BJ)_entropy_at_298_K_J_per_mol_K": 66, "ωB97M-V_Gibbs_energy_at_1_bar_kJ_per_mol": {"298 K": 152, "500 K": 138, "700 K": 124}, "D3(BJ)_dispersion's_part_of_PBE0's_value_kJ_per_mol": 8.2}, "barrier": {"path": "One step, in the reactant's spin, in which one molecule of the co-reactant binds to the centre, and passes a hydrogen to the leaving ligand's donor atom. No other mechanism was searched, and one may be faster. No saddle in the product's spin was searched, nor the crossing to it, so the real rate may be higher or lower by powers of ten. Any complex of the two reactants isn't calculated here. Where a Lewis acid meets a base such as NH3 or H2O, the barrier from their complex can be higher by 100 kJ/mol or more.", "search": "It's the lowest found in 16 tries with the learned potential OrbMol-v2, refined in ωB97M-V. It was followed downhill to both sides in ωB97M-V too.", "check_against_measurements": "This kind of step is unchecked, as the check had no such case. A check on 9 measured activation energies (of β-hydride elimination from alkyls of B, Al and Ga, and of the decay of SiH4, Si2H6 and GeH4) missed its marks, as only 5 gave a saddle in PBE0. With ωB97M-V added for such saddles, 9 of the same cases give one, and ωB97M-V is off by a mean of 10 kJ/mol (6.3%), and most on Si2H6, whose saddle lies under its products. Its changes between like molecules are 83% off, and too few are clear for a verdict.", "notes": ["PBE0-D3(BJ) gave no saddle here that could be followed down to both sides, so for this barrier the structures and vibrations of the saddle and the reactants are ωB97M-V's.", "The saddle is a singlet, and leads to products of that spin or to their complex. Reaching the triplet product needs a change of spin, and a saddle in that spin may lie lower."], "from_the_separate_reactants_to_the_saddle_without_tunnelling": {"enthalpy_at_298_K_kJ_per_mol": {"ωB97M-V": 191.1, "PBE0-D3(BJ)": 176.8, "r²SCAN-D4": 171.6, "ωB97M(2)": 224.4, "CCSD(T)": 196.8}, "agreement": "The 5 values agree on its sign. They span 53 kJ/mol, or 28% of ωB97M-V's.", "its_parts_kJ_per_mol": {"ωB97M-V electronic energy": 199.4, "spin–orbit shift": 0.0, "ωB97M-V zero-point energy": -5.4, "heating to 298 K": -2.8}, "ωB97M-V_entropy_at_298_K_J_per_mol_K": -145, "ωB97M-V_Gibbs_energy_at_1_bar_kJ_per_mol": {"298 K": 234, "500 K": 266, "700 K": 297}, "D3(BJ)_dispersion's_part_of_PBE0's_value_kJ_per_mol": -13.6}, "saddle_in_ωB97M-V_with_PBE0's_charges_and_orders": {"imaginary_wavenumber_cm⁻¹": 432, "breaking": [{"bond": "N–H", "length_Å": 1.683, "order": 0.22}, {"bond": "Co–C", "length_Å": 3.327, "order": 0.03}], "forming": [{"bond": "C–H", "length_Å": 1.189, "order": 0.63}, {"bond": "Co–N", "length_Å": 1.893, "order": 0.55}], "moving_hydrogen's_intrinsic_charge_e": 0.25, "centre's_intrinsic_charge_e": 0.58, "atoms_Å": "Co 0.000 0.000 0.000; C -2.263 1.622 -1.822; C -2.810 1.346 -0.491; C -2.565 0.049 -0.172; C -1.954 -0.604 -1.331; C -1.840 0.317 -2.329; H -2.722 2.351 -2.480; H -3.240 2.089 0.163; H -2.829 -0.438 0.754; H -1.758 -1.661 -1.430; H -1.433 0.137 -3.313; C -0.287 -1.588 0.715; O -0.445 -2.605 1.198; C 1.554 0.117 0.705; O 2.595 0.229 1.155; N 0.276 1.728 -0.721; H -1.193 2.019 -1.488; H 0.566 2.434 -0.052; H 0.982 1.757 -1.452"}}, "rates": {"method": "Transition-state theory for this one path, with no tunnelling or recrossing, for a free precursor molecule in 100 Pa of the co-reactant. It's capped where the step or its reverse would outrun the collisions of hard spheres 5 Å across. Where the two bind by over about 90 kJ/mol, most of the precursor can be held as their complex, and reacts more slowly than this. No saddle in the product's spin was searched, nor the crossing to it, so the real rate may be higher or lower by powers of ten. It's the forward rate alone, in the high-pressure limit, so a small molecule at a reactor's pressure can be far slower, and a surface far faster. The rates aren't checked against measurements, and an error of 10 kJ/mol changes one 8-fold at 300 °C. The methods share their entropies, whose error can be tenfold too, and isn't in the spread.", "200 °C": {"log10_of_the_rate_per_s": {"ωB97M-V": -18.9, "PBE0-D3(BJ)": -17.3, "r²SCAN-D4": -16.7, "ωB97M(2)": -29.9, "CCSD(T)": -19.5}, "spread_across_methods_in_powers_of_ten": 13.2, "in_ωB97M-V": {"set_by": "the saddle", "ΔH_kJ_per_mol": 192, "log10_of_the_prefactor_of_exp(−ΔH/RT)_per_s": 2.3}}, "300 °C": {"log10_of_the_rate_per_s": {"ωB97M-V": -15.2, "PBE0-D3(BJ)": -13.9, "r²SCAN-D4": -13.4, "ωB97M(2)": -22.9, "CCSD(T)": -15.7}, "spread_across_methods_in_powers_of_ten": 9.5, "in_ωB97M-V": {"set_by": "the saddle", "ΔH_kJ_per_mol": 193, "log10_of_the_prefactor_of_exp(−ΔH/RT)_per_s": 2.4}}, "400 °C": {"log10_of_the_rate_per_s": {"ωB97M-V": -12.5, "PBE0-D3(BJ)": -11.4, "r²SCAN-D4": -11.0, "ωB97M(2)": -18.0, "CCSD(T)": -13.0}, "spread_across_methods_in_powers_of_ten": 6.9, "in_ωB97M-V": {"set_by": "the saddle", "ΔH_kJ_per_mol": 194, "log10_of_the_prefactor_of_exp(−ΔH/RT)_per_s": 2.5}}}, "species": [{"species": "CoCp(CO)2", "name": "dicarbonyl(cyclopentadienyl)cobalt", "formula": "C7H5CoO2", "spin": "singlet", "spins_tried": ["singlet", "triplet"], "starts_relaxed": {"by the learned potential": 50, "by DFT, until clearly higher": 2}, "in_PBE0-D3(BJ)": {"bonds_to_the_centre": [{"ligand": "Cp", "count": 1, "binds": "by 5 of its 5 possible donor atoms", "distances_Å": {"Co–C": [2.056, 2.057, 2.091, 2.091, 2.095]}, "sum_of_those_bonds'_orders": 1.05, "ligand's_intrinsic_charge_e": -0.39}, {"ligand": "CO", "count": 2, "distances_Å": {"Co–C": 1.723}, "bond_order": 0.96, "relaxed_force_constant_N_per_m": 355, "ligand's_intrinsic_charge_e": -0.13}], "angles_degrees": {"C–Co–C": [92], "C–Co–Cp": [134]}, "centre's_charge_e": {"intrinsic": 0.65, "Bader": 0.6}, "dipole_moment_D": 2.56, "highest_filled_level_eV": -6.1, "orbital_gap_eV": 5.17, "zero_point_energy_kJ_per_mol": 269.0, "entropy_at_298_K_J_per_mol_K": 398, "strongest_harmonic_infrared_bands_[cm⁻¹,km/mol]": [[593, 52], [654, 51], [834, 55], [2087, 944], [2136, 938]], "atoms_Å": "Co 0.000 0.000 0.000; C -1.150 1.119 -1.347; C -1.417 1.490 -0.008; C -1.942 0.355 0.690; C -1.950 -0.727 -0.202; C -1.431 -0.263 -1.454; H -0.755 1.755 -2.122; H -1.272 2.471 0.416; H -2.244 0.336 1.725; H -2.260 -1.736 0.017; H -1.298 -0.868 -2.337; C 1.100 -1.248 -0.450; O 1.823 -2.078 -0.754; C 1.120 0.678 1.120; O 1.857 1.135 1.864"}}, {"species": "NH3", "name": "ammonia", "formula": "H3N", "smiles": "N", "spin": "singlet"}, {"species": "Co(NH2)(CO)2", "name": "amidodicarbonylcobalt", "formula": "C2H2CoNO2", "spin": "triplet", "⟨S²⟩_in_ωB97M-V": 2.055, "spins_tried": ["singlet", "triplet"], "electronic_energies_of_other_low_spins_over_this_one_kJ_per_mol": {"broken-symmetry singlet (a mixture of spins, with ⟨S²⟩ = 0.35 in ωB97M-V)": {"ωB97M-V": 19.8, "PBE0-D3(BJ)": 13.0, "r²SCAN-D4": -12.1, "ωB97M(2)": -87.1}}, "starts_relaxed": {"by the learned potential": 50, "by DFT, until clearly higher": 11}, "in_PBE0-D3(BJ)": {"bonds_to_the_centre": [{"ligand": "NH2", "count": 1, "distances_Å": {"Co–N": 1.824}, "bond_order": 0.63, "relaxed_force_constant_N_per_m": 319, "ligand's_intrinsic_charge_e": -0.56}, {"ligand": "CO", "count": 2, "distances_Å": {"Co–C": 1.845}, "bond_order": 0.71, "relaxed_force_constant_N_per_m": 195, "ligand's_intrinsic_charge_e": -0.17}], "angles_degrees": {"C–Co–C": [101], "C–Co–N": [130]}, "centre's_charge_e": {"intrinsic": 0.91, "Bader": 0.91}, "centre's_intrinsic_spin_population": 1.97, "dipole_moment_D": 0.14, "highest_filled_level_eV": -6.09, "orbital_gap_eV": 3.93, "zero_point_energy_kJ_per_mol": 104.2, "entropy_at_298_K_J_per_mol_K": 383, "strongest_harmonic_infrared_bands_[cm⁻¹,km/mol]": [[333, 64], [346, 45], [666, 66], [2110, 1211], [2172, 532]], "atoms_Å": "Co 0.000 0.000 0.000; N 0.793 -0.441 -1.582; H 1.262 -1.311 -1.784; H 0.839 0.144 -2.403; C -1.716 0.588 0.335; O -2.781 0.937 0.518; C 0.691 -0.019 1.711; O 1.142 -0.026 2.752"}}, {"species": "CpH", "name": "cyclopentadiene", "formula": "C5H6", "smiles": "C1=CCC=C1", "spin": "singlet"}], "notes_on_the_results": {"doubts": ["ωB97M-V's reaction energy is 72 kJ/mol below CCSD(T)'s 254 (both electronic), so the main value is unsure.", "The reaction energy by ωB97M(2) lies 152 kJ/mol outside the range of ωB97M-V, PBE0-D3(BJ) and r²SCAN-D4. Either side may be wrong, as where one determinant describes a species badly.", "The methods disagree on the spin of Co(NH2)(CO)2: the broken-symmetry singlet (a mixture of spins, with ⟨S²⟩ = 0.35 in ωB97M-V) is lower in r²SCAN-D4 and ωB97M(2). Every value is for the triplet.", "CCSD(T) is unsure for CoCp(CO)2, whose T1 diagnostic is 0.043.", "CCSD(T) is unsure for Co(NH2)(CO)2, whose T1 diagnostic is 0.043.", "CCSD(T) is unsure for the saddle, whose T1 diagnostic is 0.045."]}, "run_times": ["search over shapes, conformers and spins, with the learned potential OrbMol-v2, 4 runs (4 to 15 atoms): 11 to 89 s each on 4 vCPUs (AMD EPYC, Intel Xeon).", "PBE0-D3(BJ) relaxations and vibrations, in the DFT code (15 atoms): 288 s on 8 vCPUs (AMD EPYC).", "single points in four functionals, with PBE0's charges and bond orders, in the DFT code, 3 runs (15 to 19 atoms): 300 to 528 s each on 8 vCPUs (AMD EPYC).", "PBE0-D3(BJ) relaxations and vibrations, in the DFT code, 3 runs (4 to 11 atoms): 7 to 1,680 s each on 4 vCPUs (AMD EPYC).", "single points in four functionals, with PBE0's charges and bond orders, in the DFT code, 5 runs (4 to 11 atoms): 7 to 160 s each on 4 vCPUs (AMD EPYC).", "CCSD(T) in a triple-zeta basis, and MP2 in a quadruple-zeta one, in the DFT code, 2 runs (15 atoms): 479 to 496 s each on 16 vCPUs (AMD EPYC).", "CCSD(T) in a triple-zeta basis, and MP2 in a quadruple-zeta one, in the DFT code, 2 runs (4 atoms): 3 to 4 s each on 4 vCPUs (AMD EPYC).", "CCSD(T) in a triple-zeta basis, and MP2 in a quadruple-zeta one, in the DFT code, 2 runs (8 to 11 atoms): 24 to 815 s each on 8 vCPUs (AMD EPYC).", "search for the saddle point, with the learned potential OrbMol-v2 (19 atoms): 292 s on 4 vCPUs (AMD EPYC).", "PBE0-D3(BJ) saddle search and vibrations, in the DFT code (19 atoms): 83 s on 8 vCPUs (AMD EPYC).", "ωB97M-V saddle search, relaxations and vibrations, in the DFT code (19 atoms): 982 s on 16 vCPUs (AMD EPYC).", "CCSD(T) in a triple-zeta basis, and MP2 in a quadruple-zeta one, in the DFT code (19 atoms): 33 s on one H200."]}